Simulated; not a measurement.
{"formula": "EuMgSi2O6", "space_group": "C2/c", "property": "refractive index and optical absorption", "method": {"name": "r²SCAN by independent particles, moved to HSE06's gap, without excitons, local fields, phonons or spin–orbit coupling", "program": "dft", "known_error": "We have no test on magnets, and in our tests on 54 other crystals with direct gaps over 1.2 eV, it missed the refractive index measured below the gap by 3% on average."}, "notes": ["The onsets share the error of HSE06's gap. In our tests on three rock-salt chalcogenides of divalent europium, HSE06's gap was 1 to 1.5 eV narrower than the measured one, and we have no test on its other compounds.", "The remaining notes are on the crystal's structure and ground state.", "r²SCAN can make the volume of a compound of divalent Eu 5% too small.", "r²SCAN puts europium's filled 4f states too high, so the real gap may be much wider than r²SCAN's.", "r²SCAN can choose the wrong magnetic order, or give one to a crystal that really has none."], "caution": "Some of these results are doubtful; see the notes after them.", "values": {"refractive_index_at_long_wavelengths": 1.7, "electronic_permittivity": 2.88, "refractive_index_at_589_nm": 1.72, "refractive_index_at_589_nm_by_polarisation": {"at 37° from c": 1.71, "along b": 1.72, "at 51° from a": 1.73}, "birefringence_at_long_wavelengths": 0.024, "birefringence_at_589_nm": 0.025, "abbe_number": 45, "onset_of_direct_absorption_at_1_per_μm_eV": 4.14, "onset_above_band_gap_eV": 1.25, "onset_of_direct_absorption_at_10_per_μm_eV": 4.53, "direct_absorption_at_589_nm_per_μm": 0, "efficiency_of_an_ideal_solar_cell_0.5_μm_thick_by_direct_absorption_percent": 0.9}, "structure": {"cell": {"a": 9.834, "b": 9.176, "c": 5.292, "beta": 104.86}, "sites": [["Eu", "4e", 0, 0.1945, 0.25], ["Mg", "4e", 0, 0.5923, 0.25], ["Si", "8f", 0.2177, 0.0915, 0.7862], ["O", "8f", 0.114, 0.4198, 0.136], ["O", "8f", 0.1444, 0.2457, 0.7074], ["O", "8f", 0.1551, 0.0147, 0.0201]], "relaxed_in": "r²SCAN", "starting_structure": "a guess, made by putting other elements into another crystal's structure, and relaxing or resizing it with learned potentials"}, "ground_state": {"method": "r²SCAN", "program": "dft", "energy_above_hull_meV_per_atom": 0, "magnetic_order": "ferromagnetic", "kind_of_order_is_decided_in_this_method": false}, "notes_on_the_results": {"notes": ["Every transition is moved up by 2.14 eV, which makes the least direct gap 2.90 eV, as in HSE06. That is also its band gap, to within 0.02 eV.", "The transition across r²SCAN's least direct gap, at Γ, is forbidden or nearly so: its Kane energy 2|p|²/m is under 0.01 eV. No transition at that point up to 3.0 eV higher has a mean Kane energy of 1 eV.", "Direct absorption that is under 1 per μm, but can still matter in a thick piece, begins at the least direct gap of 2.90 eV.", "Some polarisation reaches 1 per μm at 4.09 eV, and at 4.19 eV all of them do, a spread of 0.11 eV. The first polarisation lies at 4° from a and the last along b, 90° apart.", "Up to 10 eV, the mean ε₂, smoothed by 0.1 eV, has peaks of 0.81 at 4.6 eV and 0.70 at 5.0 eV.", "Sunlight (AM1.5G) offers 2.5 mA/cm² above the band gap of 2.89 eV, of which a film 500 nm thick on a mirror, with no reflection at its front, absorbs 0.4. With only the radiative loss of a perfect absorber with that gap, a film's efficiency would be 0.9%. That is as uncertain as the absorption near the edge.", "The shift exceeds the gap that it corrects, so the strength of the absorption near the edge is uncertain. Where that absorption is strong, the index is uncertain too, even at long wavelengths. In a magnet one shift for all transitions is crude, and those within an ion's own shell, which colour many such crystals, are missing. r²SCAN misplaces the f levels of Eu, so the transitions from or to them are unreliable.", "The remaining notes are on the crystal's structure and ground state.", "The magnetic order is undecided, since the lowest states are too close to rank with confidence.", "The gap depends on the order: in r²SCAN and on the same k-points, another state, with opposed spins and no net moment, has a gap that is 0.11 eV wider."]}, "run_times": {"this_property": ["HSE06 single point with band energies (20 atoms, 36 k-points, bands at 6 k-points, spin-polarised): 21 s on 16 vCPUs (AMD EPYC).", "r²SCAN single point with independent-particle optics (20 atoms, 180 k-points, 45-point k-mesh for the optics, 156 bands, k·p interpolation between the k-points, spin-polarised): 53 s on 16 vCPUs (Intel Xeon).", "r²SCAN single point with independent-particle optics (20 atoms, 180 k-points, 1 k-point for the optics, 50 empty bands, spin-polarised): 47 s on 16 vCPUs (Intel Xeon).", "Together these used 32 vCPU-minutes."]}}